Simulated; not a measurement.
{"formula": "Pr3Si2S8Cl", "space_group": "C2/c", "property": "elastic stiffness", "method": {"name": "r²SCAN, from the stresses under small strains with the atoms relaxed, at 0 K", "program": "our DFT code", "known_error": "In our tests of r²SCAN on semiconductors and insulators without moments, the bulk modulus was typically 6% from the measured one (167 crystals), and the shear modulus 4%, mostly too high (57)."}, "notes": ["The remaining notes are on the crystal's structure and ground state.", "Pr is calculated as trivalent, with its 4f electrons held in the core, so their moment and levels are left out. Its PAW file is pslibrary's, regenerated with an added f projector that was set by agreement with VASP.", "The gap in r²SCAN is usually too narrow, but the 4f levels that are left out, above all Pr's and Tb's, can really lie inside a wide gap, and make the real one narrower still."], "caution": "Some of these results are doubtful; see the notes after them.", "values": {"bulk_modulus_GPa": null, "shear_modulus_GPa": null, "young_modulus_GPa": null, "poisson_ratio": null, "elastically_stable": null, "elastic_constants_GPa": null, "density_g_per_cm3": 3.84}, "measured": ["Measured: density 3.972 g/cm³ (single crystal, X-ray density).", "Measured: density 3.972 g/cm³ (monoclinic, calculated from X-ray cell)."], "structure": {"cell": {"a": 15.709, "b": 7.717, "c": 11.068, "beta": 96.81}, "sites": [["Pr", "4e", 0, 0.1164, 0.25], ["Pr", "8f", 0.1937, 0.3788, 0.6867], ["Si", "8f", 0.1604, 0.0319, 0.031], ["S", "8f", 0.0657, 0.1554, 0.5536], ["S", "8f", 0.1465, 0.249, 0.1425], ["S", "8f", 0.1482, 0.0897, 0.843], ["S", "8f", 0.2158, 0.4267, 0.4155], ["Cl", "4e", 0, 0.4945, 0.25]], "relaxed_in": "r²SCAN", "starting_structure": "a measured one from the Crystallography Open Database"}, "ground_state": {"method": "r²SCAN", "program": "our DFT code", "energy_above_hull_meV_per_atom": 0, "magnetic_order_without_4f_moments": "none"}, "notes_on_the_results": {"notes": ["Two cells with opposite strains lie on average 0.05 meV per atom lower than they would if their stress were linear in the strain, so the stresses give no reliable elastic constants. That happens where the structure is a shallow saddle at 0 K, so that a small strain of either sign tips its atoms off their places.", "A linear fit to the stresses all the same gives, in GPa, C₁₁ = 67.5, C₁₂ = 36.8, C₁₃ = 29.3, C₂₂ = 88.8, C₂₃ = 46.8, C₃₃ = 79.9, C₄₄ = 31.5, C₅₅ = 11.5, C₆₆ = 1.6, C₁₅ = 4.3, C₂₅ = −6.3, C₃₅ = −16.8, C₄₆ = 3.6 (atoms relaxed under strains of about 1%, x along a and y in the plane of a and b). Hill's mean of those gives a bulk modulus of 48.7 GPa and a shear modulus of 10.7 GPa. These numbers may be far off, and don't count as results."]}, "run_times": {"this_property": ["Our DFT code, r²SCAN relaxation in a fixed cell for the elastic constants, 9 runs (28 atoms, 30 k-points): from 16 s (3 steps) to 45 s (6 steps) on 16 vCPUs (AMD EPYC), summing to 4.6 min."]}}